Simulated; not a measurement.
{"formula": "Ba2LaAlS5", "space_group": "Cmc2_1", "property": "effective masses", "method": {"name": "r²SCAN+rVV10 without spin–orbit coupling or phonons, as the bare bands' conductivity masses, averaged over each edge's carriers at 300 K", "program": "The DFT code and BoltzTraP2 26.3.1", "known_error": "In our tests against HSE06 with spin–orbit coupling, r²SCAN's mean masses were 8% off for the electrons of 12 semiconductors and 13% off for the holes of nine, which were mostly too light."}, "notes": ["A carrier's mass is the harmonic mean over directions.", "The distance to the next band is the least at one k-point, among the states within 0.1 eV of the edge.", "Coordinates of k are in the reciprocal axes of the conventional cell.", "The remaining notes are on the crystal's structure and ground state.", "The gap in r²SCAN+rVV10 is typically 20 to 30% too narrow, by our tests."], "structure": {"cell": {"a": 4.134, "b": 18.128, "c": 13.079}, "sites": [["Ba", "4a", 0, 0.1143, 0], ["Ba", "4a", 0, 0.1282, 0.3484], ["La", "4a", 0, 0.1989, 0.6514], ["Al", "4a", 0, 0.4487, 0.2668], ["S", "4a", 0, 0.0317, 0.6791], ["S", "4a", 0, 0.2954, 0.0054], ["S", "4a", 0, 0.3263, 0.3079], ["S", "4a", 0, 0.35, 0.6723], ["S", "4a", 0, 0.4938, 0.9145]], "relaxed_in": "r²SCAN+rVV10", "starting_structure": "a calculated one from the Alexandria database"}, "values": {"electron_mass_mₑ": 0.56, "electron_masses_by_direction_mₑ": {"along a": 0.37, "along c": 0.53, "along b": 1.4}, "electron_density_of_states_mass_mₑ": 0.62, "effective_density_of_conduction_states_at_300_K_per_cm3": 1.2e+19, "conduction_bottom_at": "zone-boundary point k = (0, 1, 0)", "distance_to_the_next_conduction_band_eV": 0.19, "hole_mass_mₑ": 1.3, "hole_masses_by_direction_mₑ": {"along b": 0.51, "along a": 4.0, "along c": 8.9}, "hole_density_of_states_mass_mₑ": 2.2, "effective_density_of_valence_states_at_300_K_per_cm3": 8.4e+19, "valence_top_at": "Γ", "distance_to_the_next_valence_band_eV": 0.0}, "ground_state": {"method": "r²SCAN+rVV10", "program": "dft", "energy_above_hull_meV_per_atom": 45, "magnetic_order": "none"}, "run_times": {"this_property": ["r²SCAN+rVV10 single point with band energies, 6 runs (18 atoms, 20 k-points): from 14 s (bands at 32 k-points) to 81 s (bands at 320 k-points) on 16 vCPUs (AMD EPYC), summing to 4.5 min.", "BoltzTraP2, band interpolation and Boltzmann transport (18 atoms, 10 bands, 382 irreducible k-points): 14 s on 4 vCPUs (AMD EPYC).", "Together these used 73 vCPU-minutes."]}}